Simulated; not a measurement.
{"formula": "ScNb2Co9", "space_group": "R-3m", "property": "orbital make-up of the electronic states", "method": {"name": "r²SCAN, with Löwdin's projections of the states", "program": "our DFT code", "known_error": "In our tests on 61 crystals, our DFT code and VASP agreed within 0.05 eV on a centre and 1 point on a share nine times in ten, but another choice of orbitals often changes a share by 10 to 60% of itself, and typically moves a centre by 0.1 eV, or by 0.3 for an early metal's d and 0.7 for a metal's p."}, "notes": ["Our DFT code projects the states on free atoms' orbitals, made orthogonal by Löwdin's method, and our own script averages over energy, so counts and shares are approximate.", "A shell's centre is the mean energy of the middle 80% of its filled states, over all its element's atoms, and its marks are the means around their 10% and 90% points. Its count includes its share of the bonds, so a formally empty shell has one too.", "Energies are from the Fermi level, and states are counted down to −12 eV, or −17 for Sc 3d and Nb 4d. A shell may have gaps between its marks, so its centre is a mean and needn't be a level. Weight in a distant band can pull a mark far out, and the centre too.", "Densities of states are of both spins, and are converged to about 5%, except beside narrow peaks and in dips. Those at the Fermi level are averaged over about 0.1 eV, so beside a steep edge they take in its tail.", "The rest of the states lies in shells that aren't named, such as most elements' outer s, or in no orbital, as between the atoms. Most metals' empty p shells aren't projected on, so their neighbours' counts and shares take in part of that weight.", "The d shell of Sc is wide enough to take in part of the neighbours' states, so its weight in the filled states and at the Fermi level can be too high.", "The remaining notes are on the crystal's structure and ground state.", "r²SCAN puts the magnetic metals Cr, Fe and Co too low in energy beside many of their compounds, so one that has been made can seem unstable, most of all where that element is among its competing phases.", "r²SCAN can give a metal moments that are too large, or that the real one lacks, and can choose the wrong order."], "structure": {"cell": {"a": 4.764, "c": 23.566}, "sites": [["Sc", "3a", 0, 0, 0], ["Nb", "6c", 0, 0, 0.1436], ["Co", "3b", 0, 0, 0.5], ["Co", "6c", 0, 0, 0.3334], ["Co", "18h", 0.1659, 0.8341, 0.2491]], "relaxed_in": "r²SCAN", "starting_structure": "a calculated one from the Alexandria database"}, "values": {"filled_shells": {"Sc 3d": {"electrons_per_atom": 1.9, "centre_eV": -2.46, "lower_mark_eV": -5.0, "upper_mark_eV": -0.4}, "Nb 4d": {"electrons_per_atom": 4.4, "centre_eV": -2.4, "lower_mark_eV": -4.9, "upper_mark_eV": -0.3}, "Co 3d": {"electrons_per_atom": 7.7, "centre_eV": -2.82, "lower_mark_eV": -4.7, "upper_mark_eV": -0.9}}, "states_at_the_fermi_level_per_eV_per_atom": 1.02, "mean_states_per_eV_per_atom_in_ranges_from_the_fermi_level": {"−1.5 to 0 eV": 0.92, "−0.3 to 0 eV": 1.19, "0 to 0.3 eV": 1.16, "0 to 1.5 eV": 1.14}, "shares_at_the_fermi_level_percent": {"Co 3d": 70, "Nb 4d": 16, "Sc 3d": 5, "the rest": 10}, "states_at_the_fermi_level_per_eV_per_atom_of_its_element": {"Sc 3d": 0.65, "Nb 4d": 0.96, "Co 3d": 0.95}}, "ground_state": {"method": "r²SCAN", "program": "our DFT code", "energy_above_hull_meV_per_atom": 37, "magnetic_order": "ferromagnetic"}, "notes_on_the_results": {"notes": ["Within 1.5 eV of the Fermi level the density of states, per eV and atom and averaged over about 0.1 eV, is highest (1.32) at +0.55 eV. Within 1.5 eV of the Fermi level it is lowest (0.56) at −0.95 eV."]}, "run_times": {"this_property": ["Our DFT code, r²SCAN single point with density of states (12 atoms, 9×9×9 k-mesh, 16×16×16 k-mesh for the density of states, spin-polarised): 2.6 min on 16 vCPUs (Intel Xeon)."]}}